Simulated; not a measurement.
{"formula": "NaTlZnCl4", "space_group": "P2_1/m", "property": "Bader charges", "method": {"name": "r²SCAN+rVV10, with Bader's analysis of the density", "program": "our DFT code", "known_error": "In our tests on over 100 crystals, our DFT code's and VASP's mean charges of an element differed by 0.01 e in the median, and by about 0.3 e at most, in perchlorates, where our DFT code's match a calculation with all the electrons."}, "notes": ["A Bader charge is not an oxidation state: in a salt it's usually smaller, and in an alloy it also counts how the atoms share the space.", "Our own script averages the atoms' charges, and gives any maximum of the density on a bond between two like atoms of a non-metal or metalloid to those atoms.", "The values leave out spin–orbit coupling.", "The remaining notes are on the crystal's structure and ground state.", "Without spin–orbit coupling, the gap in r²SCAN+rVV10 of a halide of Tl or Pb is typically about 10% too narrow.", "With spin–orbit coupling a gap in r²SCAN+rVV10 is usually too narrow, so it needn't be nearer the real one than the gap without."], "values": {"mean_charges_e": {"Na": 0.89, "Tl": 0.79, "Zn": 1.14, "Cl": -0.71}, "mean_basin_volumes_Å3": {"Na": 9.8, "Tl": 31.1, "Zn": 11.8, "Cl": 32.0}}, "structure": {"cell": {"a": 6.572, "b": 6.839, "c": 8.453, "beta": 108.01}, "sites": [["Na", "2e", 0.2236, 0.25, 0.0569], ["Tl", "2e", 0.2446, 0.25, 0.5606], ["Zn", "2e", 0.7748, 0.25, 0.178], ["Cl", "2e", 0.551, 0.25, 0.9171], ["Cl", "2e", 0.5897, 0.25, 0.3622], ["Cl", "4f", -0.0069, 0.4954, 0.7785]], "relaxed_in": "r²SCAN+rVV10", "starting_structure": "a calculated one from the Alexandria database"}, "ground_state": {"method": "r²SCAN+rVV10", "program": "our DFT code", "energy_above_hull_meV_per_atom": 20, "magnetic_order": "none"}, "run_times": {"this_property": ["Our DFT code, r²SCAN+rVV10 single point with Bader charges (14 atoms, 120 k-points): 23 s on 16 vCPUs (Intel Xeon)."]}}